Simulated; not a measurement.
{"formula": "LaRhSi2", "space_group": "Cmcm", "property": "plasma frequency and Fermi velocity", "method": {"name": "r²SCAN", "program": "The DFT code and BoltzTraP2 26.3.1", "known_error": "In our tests on 28 metals, its plasma frequencies missed the measured ones by 13% in the median and were mostly too high, most of all in the magnets Fe and FeSn, at 1.7 and 2.6 times the measured."}, "notes": ["BoltzTraP2 interpolated the bands from 1539 irreducible k-points. The sums over the Fermi surface are at 300 K, without spin–orbit coupling. The plasma frequency is Drude's, unscreened. All electrons are taken to have one mean free path λ, which isn't calculated. Correlations that make electrons heavier are left out."], "structure": {"cell": {"a": 4.339, "b": 16.952, "c": 4.204}, "sites": [["La", "4c", 0, 0.1058, 0.25], ["Rh", "4c", 0, 0.3192, 0.25], ["Si", "4c", 0, 0.4598, 0.25], ["Si", "4c", 0, 0.7505, 0.25]], "relaxed_in": "r²SCAN", "starting_structure": "a calculated one from the Open Quantum Materials Database"}, "values": {"plasma_frequency_eV": 4.63, "rms_fermi_velocity_1e5_m_per_s": 5.84, "resistivity_times_mean_free_path_1e-16_ohm_m2": 14.2, "lowest_plasma_frequency_eV": 2.66, "highest_plasma_frequency_eV": 5.7, "resistivity_times_mean_free_path_along_best_axis_1e-16_ohm_m2": 9.61, "resistivity_times_mean_free_path_along_worst_axis_1e-16_ohm_m2": 36.6}, "ground_state": {"method": "r²SCAN", "program": "dft", "energy_above_hull_meV_per_atom": 5, "magnetic_order": "none"}, "notes_on_the_results": {"notes": ["The plasma frequency is 5.70 eV along c, 4.96 along a and 2.66 along b, with a root mean square of 4.63.", "The resistivity times λ is 9.61 × 10⁻¹⁶ Ω m² along c, 12.4 along a and 36.6 along b, with a harmonic mean of 14.2."]}, "run_times": {"this_property": ["r²SCAN single point with band energies (8 atoms, 270 k-points, bands at 88 k-points): 8 s on 4 vCPUs (AMD EPYC).", "r²SCAN single point with band energies, 6 runs (8 atoms, 270 k-points): from 4 s (bands at 238 k-points) to 35 s (bands at 1,539 k-points) on 16 vCPUs, summing to 78 s.", "BoltzTraP2, band interpolation and Boltzmann transport, 4 runs (8 atoms): from 4 s (5 bands, 88 irreducible k-points) to 12 s (6 bands, 1,539 irreducible k-points) on 4 vCPUs, summing to 24 s.", "Together these used 23 vCPU-minutes."]}}